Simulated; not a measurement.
{"formula": "V2ZnGa", "space_group": "P4/mmm", "property": "optical response and colour of a metal", "method": {"name": "r²SCAN", "program": "dft", "known_error": "In our tests on 21 metals, its reflectance near 633 nm missed the measured one by 4 percentage points in the median, but by 19 to 28 in copper, TiN and AuAl₂, and in an earlier test by 38 in VN."}, "notes": ["The spectrum is that of independent particles, without local fields or spin–orbit coupling. The free electrons' damping isn't calculated, but taken as 0.1 eV. The transitions between bands are smeared by 0.1 eV, and their lifetimes, which would smooth peaks and dips, are left out.", "A reflectance is a flat surface's at normal incidence, and the colour is that of its mirror reflection in daylight. They and ε are means over polarisations. The film is free-standing and has that mean ε, and the sunlight is AM1.5G. The sphere is far smaller than the wavelength, and a value for a range is a mean over photon energy.", "These are the figures of the magnetic order that is given, and can change much with that order. The plasma energy and colour can be far off if the moments are false.", "The lowest plasmon is taken as the first energy at which ε₁ rises through zero with an ε₂ under 2, or under 5 if that zero is sharp. The strongest peak of energy loss can lie far higher. Over 8 eV ε₁ often grazes zero, so the plasmon can be many eV wide, and another zero could have counted. Its energy hasn't been tested against measurement.", "The remaining notes are on the crystal's structure and ground state.", "r²SCAN can give a metal moments that are too large, or that the real one lacks, and can choose the wrong order.", "r²SCAN's large moments on V made several metals' volumes over 5% too large in our tests."], "values": {"unscreened_plasma_energy_of_free_electrons_eV": 3.94, "least_unscreened_plasma_energy_over_polarisations_eV": 3.87, "polarisation_of_plasmon_and_onset": "none, as they are those of the mean ε", "lowest_plasmon_eV": 16.1, "interband_onset_eV": null, "reflectance_percent": {"450 nm": 57, "550 nm": 52, "633 nm": 52, "650 nm": 52}, "permittivity_at_633_nm": {"ε1": 13, "ε2": 24}, "interband_ε2": {"0.5 eV": 20, "0.75 eV": 15, "1 eV": 12, "1.25 eV": 13, "1.5 eV": 18, "2 eV": 24, "3 eV": 20, "5 eV": 7.6}, "colour_CIELAB": {"L*": 78, "a*": 2, "b*": -4, "C*": 4}, "sunlight_absorbed_by_an_opaque_piece_percent": 49, "daylight_through_a_10_nm_film_percent": 17, "width_of_hyperbolic_range_eV": 0.0, "absorption_of_a_small_sphere_in_water_um2_per_um3": {"400 to 700 nm": 9.4, "700 to 1350 nm": 4.0}, "mean_interband_ε2_from_800_to_2500_nm": 14}, "structure": {"cell": {"a": 3.749, "c": 3.993}, "sites": [["V", "2e", 0, 0.5, 0.5], ["Zn", "1a", 0, 0, 0], ["Ga", "1c", 0.5, 0.5, 0]], "relaxed_in": "r²SCAN", "starting_structure": "a calculated one from the Alexandria database"}, "ground_state": {"method": "r²SCAN", "program": "dft", "energy_above_hull_meV_per_atom": 0, "magnetic_order": "antiferromagnetic"}, "notes_on_the_results": {"notes": ["The free electrons' plasma energy is 3.94 eV (3.9 across c and 4.1 along c). The mean ε₁ first rises through zero at 0.83 eV, but with an ε₂ of 16 that is too damped to count as a plasmon. The lowest zero that is sharp, or has little loss, is the plasmon at 16.10 eV.", "Up to 8 eV, the mean ε₂ of the transitions between bands has local peaks of 20 at 0.5 eV, 27 at 2.6 eV and 11 at 6.3 eV. It is already over 1 at 0.3 eV, the lowest energy that is looked at, so no onset is given. A clear window, in which it stays under 1 just above the plasmon, is looked for only where the plasmon lies under 5 eV.", "At 633 nm, depending on the polarisation, it reflects 54% across c and 49% along c, a contrast of 5 points.", "Between 0.5 and 5 eV, a small sphere of it in water absorbs with its most prominent peak at 0.84 eV, where its cross-section for each volume is 5.2 μm² per μm³ and ε is 2.0 + 14i for the polarisation that absorbs most. By 5 eV that cross-section has risen further, to 55. The sphere's plasmon needs ε₁ near −3.5 and a small ε₂.", "From 4.77 eV to 5.60 eV, ε₁ is negative for one polarisation and positive for another, and that is the widest of several such stretches. But to count as hyperbolic it has to be larger in size than ε₂ in both, and no such range is 0.05 eV wide. Within that stretch it comes nearest at 5.02 eV, where ε is 2.4 + 8.3i across c and −1.9 + 6.7i along c."]}, "run_times": {"this_property": ["r²SCAN single point with independent-particle optics (8 atoms, 784 k-points, 196-point k-mesh for the optics, 108 bands, k·p interpolation between the k-points, spin-polarised): 98 s on 4 vCPUs (AMD EPYC)."]}}